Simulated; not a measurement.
{"formula": "CrNiSi", "space_group": "P-62m", "property": "orbital make-up of the electronic states", "method": {"name": "r²SCAN, with Löwdin's projections of the states", "program": "our DFT code", "known_error": "In our tests on 61 crystals, our DFT code and VASP agreed within 0.05 eV on a centre and 1 point on a share nine times in ten, but another choice of orbitals often changes a share by 10 to 60% of itself, and typically moves a centre by 0.1 eV, or by 0.3 for an early metal's d and 0.7 for a metal's p."}, "notes": ["Our DFT code projects the states on free atoms' orbitals, made orthogonal by Löwdin's method, and our own script averages over energy, so counts and shares are approximate.", "A shell's centre is the mean energy of the middle 80% of its filled states, over all its element's atoms, and its marks are the means around their 10% and 90% points. Its count includes its share of the bonds, so a formally empty shell has one too.", "Energies are from the Fermi level, and states are counted down to −12 eV, or −17 for Cr 3d and Si 3p. A shell may have gaps between its marks, so its centre is a mean and needn't be a level. Weight in a distant band can pull a mark far out, and the centre too.", "Densities of states are of both spins, and are converged to about 5%, except beside narrow peaks and in dips. Those at the Fermi level are averaged over about 0.1 eV, so beside a steep edge they take in its tail.", "The rest of the states lies in shells that aren't named, such as most elements' outer s, or in no orbital, as between the atoms. Most metals' empty p shells aren't projected on, so their neighbours' counts and shares take in part of that weight.", "The remaining notes are on the crystal's structure and ground state.", "r²SCAN puts the magnetic metals Cr, Fe and Co too low in energy beside many of their compounds, so one that has been made can seem unstable, most of all where that element is among its competing phases.", "A non-collinear magnetic order, of which none was calculated, may be lower.", "r²SCAN can give a metal moments that are too large, or that the real one lacks, and can choose the wrong order.", "r²SCAN's large moments on Cr made several metals' volumes over 5% too large in our tests."], "caution": "The crystal's structure or ground state is in some doubt; see the notes after the results.", "values": {"filled_shells": {"Cr 3d": {"electrons_per_atom": 5.1, "centre_eV": -2.19, "lower_mark_eV": -5.0, "upper_mark_eV": -0.6}, "Ni 3d": {"electrons_per_atom": 8.9, "centre_eV": -2.61, "lower_mark_eV": -4.4, "upper_mark_eV": -1.2}, "Si 3p": {"electrons_per_atom": 3.1, "centre_eV": -4.15, "lower_mark_eV": -6.6, "upper_mark_eV": -1.4}}, "states_at_the_fermi_level_per_eV_per_atom": 0.38, "mean_states_per_eV_per_atom_in_ranges_from_the_fermi_level": {"−1.5 to 0 eV": 0.83, "−0.3 to 0 eV": 0.47, "0 to 0.3 eV": 0.43, "0 to 1.5 eV": 0.5}, "shares_at_the_fermi_level_percent": {"Cr 3d": 55, "Ni 3d": 22, "Si 3p": 15, "the rest": 8}, "states_at_the_fermi_level_per_eV_per_atom_of_its_element": {"Cr 3d": 0.62, "Ni 3d": 0.25, "Si 3p": 0.17}}, "structure": {"cell": {"a": 5.9, "c": 3.652}, "sites": [["Cr", "3f", 0.4252, 0, 0], ["Ni", "3g", 0.7536, 0, 0.5], ["Si", "1a", 0, 0, 0], ["Si", "2d", "1/3", "2/3", 0.5]], "relaxed_in": "r²SCAN", "starting_structure": "a calculated one from the Open Quantum Materials Database"}, "ground_state": {"method": "r²SCAN", "program": "our DFT code", "energy_above_hull_meV_per_atom": 20, "magnetic_order": "antiferromagnetic"}, "notes_on_the_results": {"notes": ["Within 1.5 eV of the Fermi level the density of states, per eV and atom and averaged over about 0.1 eV, is highest (1.29) at −1.40 eV. Within 1.5 eV of the Fermi level it is lowest (0.35) at +0.05 eV.", "The remaining notes are on the crystal's structure and ground state.", "The crystal lies 20 meV per atom above another structure of this formula, one from the Materials Project in space group Pnma.", "In its magnetic order, a distortion strains the crystal by up to 0.7% and shifts atoms by up to 0.05 Å, which is averaged out in the structure that is given."]}, "run_times": {"this_property": ["Our DFT code, r²SCAN single point with density of states (18 atoms, 240 k-points, 1,386-point k-mesh for the density of states, spin-polarised): 8.1 min on 16 vCPUs (Intel Xeon)."]}}